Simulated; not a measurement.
{"formula": "Ba3Pt3Ga8", "space_group": "Immm", "property": "optical response and colour of a metal", "method": {"name": "r²SCAN", "program": "dft", "known_error": "In our tests on 21 metals, its reflectance near 633 nm missed the measured one by 4 percentage points in the median, but by 19 to 28 in copper, TiN and AuAl₂, and in an earlier test by 38 in VN."}, "notes": ["The spectrum is that of independent particles, without local fields or spin–orbit coupling. The free electrons' damping isn't calculated, but taken as 0.1 eV. The transitions between bands are smeared by 0.1 eV, and their lifetimes, which would smooth peaks and dips, are left out.", "A reflectance is a flat surface's at normal incidence, and the colour is that of its mirror reflection in daylight. They and ε are means over polarisations. The film is free-standing and has that mean ε, and the sunlight is AM1.5G. The sphere is far smaller than the wavelength, and a value for a range is a mean over photon energy.", "The lowest plasmon is taken as the first energy at which ε₁ rises through zero with an ε₂ under 2, or under 5 if that zero is sharp. The strongest peak of energy loss can lie far higher. Over 8 eV ε₁ often grazes zero, so the plasmon can be many eV wide, and another zero could have counted. Its energy hasn't been tested against measurement."], "caution": "The crystal's structure or ground state is in some doubt; see the notes after the results.", "structure": {"cell": {"a": 4.411, "b": 11.445, "c": 12.597}, "sites": [["Ba", "2a", 0, 0, 0], ["Ba", "4i", 0, 0, 0.3215], ["Pt", "2d", 0.5, 0, 0.5], ["Pt", "4h", 0, 0.2556, 0.5], ["Ga", "8l", 0, 0.2962, 0.1054], ["Ga", "8l", 0, 0.3275, 0.3132]], "relaxed_in": "r²SCAN", "starting_structure": "a guess, made by putting other elements into a known structure and scaling its cell"}, "values": {"unscreened_plasma_energy_of_free_electrons_eV": 3.34, "least_unscreened_plasma_energy_over_polarisations_eV": 2.94, "polarisation_of_plasmon_and_onset": "along a", "lowest_plasmon_eV": 12.17, "interband_onset_eV": null, "reflectance_percent": {"450 nm": 49, "550 nm": 56, "633 nm": 57, "650 nm": 56}, "permittivity_at_633_nm": {"ε1": 1.5, "ε2": 26}, "interband_ε2": {"0.5 eV": 42, "0.75 eV": 29, "1 eV": 26, "1.25 eV": 22, "1.5 eV": 20, "2 eV": 25, "3 eV": 14, "5 eV": 6.2}, "colour_CIELAB": {"L*": 79, "a*": 0, "b*": 6, "C*": 6}, "sunlight_absorbed_by_an_opaque_piece_percent": 45, "daylight_through_a_10_nm_film_percent": 23, "width_of_hyperbolic_range_eV": 0.0, "absorption_of_a_small_sphere_in_water_um2_per_um3": {"400 to 700 nm": 16, "700 to 1350 nm": 5.4}, "mean_interband_ε2_from_800_to_2500_nm": 26}, "ground_state": {"method": "r²SCAN", "program": "dft", "energy_above_hull_meV_per_atom": 83, "magnetic_order": "none"}, "notes_on_the_results": {"notes": ["The free electrons' plasma energy is 3.34 eV (3.6 along a, 2.9 along b and 3.4 along c). The plasmon is given for light polarised along a, where the crystal conducts best. That polarisation's ε₁ first rises through zero at 0.86 eV, but with an ε₂ of 13 that is too damped to count as a plasmon. The lowest zero that is sharp, or has little loss, is the plasmon at 12.17 eV.", "For light polarised along a, the ε₂ of the transitions between bands is already over 1 at 0.3 eV, the lowest energy that is looked at, so no onset is given. A clear window, in which it stays under 1 just above the plasmon, is looked for only where the plasmon lies under 5 eV.", "At 633 nm, by axis, ε is 8.3 + 28i along a, −0.45 + 20i along b and −3.3 + 29i along c. Depending on the polarisation, it reflects 55% along a, 54% along b and 61% along c, a contrast of 7 points.", "The absorption of a small sphere of it in water has no strong, clear peak between 0.5 and 5 eV, but rises to 77 μm² per μm³ by 5 eV. The sphere's plasmon needs ε₁ near −3.5 and a small ε₂.", "From 0.86 eV to 2.24 eV, ε₁ is negative for one polarisation and positive for another, and that is the widest of several such stretches. But to count as hyperbolic it has to be larger in size than ε₂ in both, and no such range is 0.05 eV wide. Within that stretch it comes nearest at 1.28 eV, where ε is 13 + 12i along a, −6.5 + 19i along b and 3.7 + 36i along c.", "The remaining notes are on the crystal's structure and ground state.", "The crystal's relaxation moved far from the starting structure."]}, "run_times": {"this_property": ["r²SCAN single point with independent-particle optics (14 atoms, 192 k-points, 216 bands, k·p interpolation between the k-points): 4.3 min on 4 vCPUs (AMD EPYC)."]}}